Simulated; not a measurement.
{"title": "On bare wurtzite ZnO(10-10), BBr₃ converts the oxide: one Zn atom leaves with Br ligands, and the rest of the reagent stays", "sort": "conversion", "process": "A model of a step in thermal atomic layer etching. Materials and reagents are varied systematically, so this pair needn't be a known or workable etch.", "surface": "bare wurtzite ZnO(10-10). The reacting atom is one of the top Zn atoms, chosen for its low coordination. It starts with 3 O as neighbours.", "notation": "Each energy is that of its equation's right side less the left, so it's negative where energy is released. What isn't in square brackets is a gas.", "series": [{"series": "On oxides, BBr₃ converts the oxide: a metal atom leaves with Br ligands, and the rest of the reagent stays", "what_changes": "the surface", "here": "bare wurtzite ZnO(10-10)"}], "method": {"slab": "The slab was cut from the bulk crystal, with 4 bilayers, of which the lowest 2 are held. Its back is bare and relaxed. For this record DFT relaxed all but the 64 held atoms of the slab's 128 (Zn₆₄O₆₄), in a periodic cell of 12.23 by 12.23 Å at 116° (1.34 nm²) that is 30 Å high.", "dft": "Plane-wave PAW DFT in our DFT code, with a cutoff of 570 eV (around which the plane waves fade out), the Γ point alone, Gaussian smearing of 0.02 eV and a dipole correction. Each gas is one molecule in a box, at the same cutoff. Structures were converged on r²SCAN+rVV10's own forces, to 0.03 eV/Å unless a doubt says otherwise, by our optimiser, in which a learned potential only chooses the next point. Each energy is then a single point with a search for lower electronic states, magnetic ones included. The values in HSE06-D3(BJ), rev-vdW-DF2, RPBE and ωB97M-V are such single points on r²SCAN+rVV10's structures, and not those methods' own minima or saddles. RPBE has no dispersion term, so can put a state that dispersion binds, as it does a large adsorbed molecule, far too high.", "search": "Each changed surface was searched with the potential PET-MAD-S 1.6, learned from r²SCAN without spin, with D3(BJ) added, in 432 relaxations from random starts, short hot dynamics, ligands placed anew and hops of anions. Only forms in which every ligand is whole and bonded to some metal atom or the new centre, and no other metal atom has moved by over 1.6 Å, were counted. Those counts include a deeper search, from new starts and with more moves of anions, for the surface with 1 B in place of its Zn atom, and 1 Br adsorbed. Molecules' shapes and spins were searched with the learned potential OrbMol-v2. DFT relaxed the lowest one or few of each, and its own lowest is given. A lower form may exist."}, "known_errors": ["This sort of step hasn't been checked against measurements on surfaces.", "A search with twice the effort and another seed led DFT to a form of one of the changed surfaces over 0.1 eV lower in 11 of 46 repeated cases (by up to 1.33 eV). Those repeats were made without any deeper search. On halides, slabs with 1.5 to 2.1 times the atoms changed 12 cases' energies by 0.076 eV on average (2.1% of their mean size), and by at most 0.22. VASP, on the same structures and where it found the same total moments, changed 26 cases' energies by 0.035 eV on average (1.3% of their mean size), and by at most 0.18. A finer k-mesh changed 24 cases' energies by 0.007 eV on average (0.2% of their mean size), and by at most 0.08.", "With two or more ligands on the atom, one search alone can miss a far lower form. ", "Molecules and crystals passed our check of the changes between like cases, against measured or tabulated enthalpies, which include the vibrations that these energies lack. r²SCAN+rVV10's mean errors, with their shares of the enthalpies' mean size, were 0.17 eV (5%) for 19 sublimations of halides, 0.10 eV (9%) for 13 gaseous dimers and adducts, 0.31 eV (33%) for 9 gas reactions that each exchange two to four F for Cl (half of it from InF₃ alone) and 0.33 eV (35%) for 4 reactions that form gaseous acetylacetonates. In the first two groups its values mostly lie above the enthalpies. On r²SCAN+rVV10's structures the four shares were 4, 8, 50 and 52% in HSE06-D3(BJ); 11, 10, 39 and 46% in rev-vdW-DF2; 43, 42, 41 and 53% in RPBE; 4, 5, 35 and 24% in ωB97M-V.", "Energies are electronic ones, extrapolated to no smearing, with no zero-point, thermal or entropy terms and no spin–orbit coupling. They hold for this slab and coverage, and the slab's size wasn't varied for this case.", "These are differences between minima. No barrier was calculated, nor any decomposition of the ligands, and each gas is the one written molecule, though some would condense or form larger ones.", "A conversion counts from the free reagent and the bare surface, so it includes the binding of all that stays. The merely adsorbed reagent may lie far lower, so a negative value doesn't show that the oxide is etched."], "values": [{"quantity": "energy of the conversion", "definition": "[the starting surface] + BBr₃ → [the surface with 1 B in place of its Zn atom, and 1 Br adsorbed] + ZnBr₂", "eV": {"r²SCAN+rVV10": -3.74, "HSE06-D3(BJ)": -3.94, "rev-vdW-DF2": -3.8, "RPBE": -3.98, "ωB97M-V": -4.14}, "agreement": "The 4 methods with dispersion agree on the sign, and span 0.40 eV, or 11% of r²SCAN+rVV10's value. RPBE, without dispersion, has the same sign as r²SCAN+rVV10."}], "states": {"about": "All of these are r²SCAN+rVV10's, unless a key names another method. An atom's number is its place in the cell, and a bonded neighbour is any atom within about 1.3 times the sum of the covalent radii. A slab's gap and edges are those of the whole thin slab at its k-points, surface states and underside included, so they aren't the material's own. Where a molecule has no bound empty level, its LUMO is a state of its box. The dipole is the whole cell's, and is positive where its positive end is on top. Numbers differ from state to state. Positions are those of the reacting atom, its ligands and their bonded neighbours, or of the atoms around a vacancy, with the vacuum along +z.", "each": [{"state": "the starting surface", "formula": "Zn₆₄O₆₄", "bonded_neighbours_Å": {"Zn115": "O123 1.84, O107 1.91, O110 1.91"}, "bonds_that_tie_it_to_the_surface_Å": {"Zn115": [1.84, 1.91, 1.91]}, "bader_charges_e": {"Zn115": 1.25}, "gap_eV": {"r²SCAN+rVV10": 1.26, "HSE06-D3(BJ)": 2.55}, "band_edges_from_the_vacuum_eV": {"r²SCAN+rVV10": {"highest_filled": -5.91, "lowest_empty": -4.65}, "HSE06-D3(BJ)": {"highest_filled": -6.72, "lowest_empty": -4.17}}, "dipole_e_Å": -0.02, "positions_Å": "O107 -3.77 9.94 14.35; O110 -5.47 7.20 14.35; Zn115 -3.92 8.13 14.97; O123 -2.39 7.18 15.32"}, {"state": "BBr₃", "formula": "BBr₃", "bonded_neighbours_Å": {"B1": "Br4 1.90, Br3 1.90, Br2 1.90"}, "bader_charges_e": {"B1": 1.73, "Br4": -0.58}}, {"state": "the surface with 1 B in place of its Zn atom, and 1 Br adsorbed", "formula": "Zn₆₃BO₆₄Br", "other_starts_relaxed_by_dft_lie_higher_by_eV": [0.13, 0.15], "bonded_neighbours_Å": {"B128": "O122 1.37, O107 1.38, O110 1.43"}, "bonds_that_tie_it_to_the_surface_Å": {"B128": [1.37, 1.38, 1.43]}, "ligands'_bonds_to_metal_atoms_Å": ["Br: Br129–Zn115 2.38, Br129–Zn116 2.55"], "bader_charges_e": {"B128": 2.4, "Br129": -0.52}, "gap_eV": {"r²SCAN+rVV10": 1.31, "HSE06-D3(BJ)": 2.61}, "band_edges_from_the_vacuum_eV": {"r²SCAN+rVV10": {"highest_filled": -6.13, "lowest_empty": -4.82}, "HSE06-D3(BJ)": {"highest_filled": -7.0, "lowest_empty": -4.39}}, "dipole_e_Å": -0.17, "positions_Å": "O107 -3.99 9.46 14.34; O110 -5.26 7.39 14.42; Zn115 -1.85 11.35 15.72; Zn116 -0.60 13.75 15.31; O122 -2.90 7.43 14.93; B128 -4.03 8.12 14.62; Br129 -1.78 13.00 17.44"}, {"state": "ZnBr₂", "formula": "ZnBr₂", "bonded_neighbours_Å": {"Zn1": "Br2 2.19, Br3 2.19"}, "bader_charges_e": {"Zn1": 0.95, "Br2": -0.47, "Br3": -0.47}, "homo_lumo_gap_eV": {"r²SCAN+rVV10": 5.29, "HSE06-D3(BJ)": 6.05}, "positions_Å": "Zn1 8.00 8.00 8.00; Br2 9.18 6.50 6.92; Br3 6.83 9.50 9.08"}]}, "run_times": ["r²SCAN+rVV10 relaxation in our DFT code, with the learned potential PET-MAD choosing the steps, 4 runs (128 to 129 atoms): 30 to 170 s each on 16 vCPUs (AMD EPYC, Intel Xeon).", "r²SCAN+rVV10 single point in our DFT code, with a search for lower electronic states, 4 runs (128 to 129 atoms): 71 to 128 s each on 16 vCPUs (AMD EPYC).", "search for low forms with the learned potential PET-MAD and D3(BJ), 3 runs (129 atoms): 870 to 2,227 s each on 16 vCPUs (AMD EPYC, Intel Xeon).", "search for low forms with the learned potential PET-MAD and D3(BJ), 2 runs (128 to 129 atoms): 1,570 to 2,413 s each on 32 vCPUs (AMD EPYC).", "rev-vdW-DF2 single point in our DFT code, with a search for lower electronic states, 2 runs (128 to 129 atoms): 40 to 59 s each on 16 vCPUs (AMD EPYC).", "RPBE single point in our DFT code, with a search for lower electronic states, 2 runs (128 to 129 atoms): 31 to 57 s each on 16 vCPUs (AMD EPYC).", "HSE06-D3(BJ) single point in our DFT code, with a search for lower electronic states, 2 runs (128 to 129 atoms): 13 to 15 s each on one H200.", "ωB97M-V single point in our DFT code, with a search for lower electronic states (128 atoms): 30 s on one H100.", "search for a molecule's low forms with the learned potential OrbMol-v2, 2 runs (3 to 4 atoms): 11 to 12 s each on 8 vCPUs (AMD EPYC, Intel Xeon).", "r²SCAN+rVV10 relaxation of a molecule in our DFT code, with the learned potential OrbMol-v2 choosing the steps, 2 runs (3 to 4 atoms): 14 to 22 s each on 16 vCPUs (AMD EPYC).", "r²SCAN+rVV10 single point of a molecule in our DFT code, with a search for lower electronic states, 2 runs (3 to 4 atoms): 34 to 40 s each on 8 vCPUs (AMD EPYC).", "rev-vdW-DF2 single point of a molecule in our DFT code, with a search for lower electronic states, 2 runs (3 to 4 atoms): 21 to 39 s each on 8 vCPUs (AMD EPYC).", "RPBE single point of a molecule in our DFT code, with a search for lower electronic states, 2 runs (3 to 4 atoms): 10 to 18 s each on 8 vCPUs (AMD EPYC).", "HSE06-D3(BJ) single point of a molecule in our DFT code, with a search for lower electronic states, 2 runs (3 to 4 atoms): 9 to 11 s each on one H200.", "ωB97M-V single point of a molecule in our DFT code, with a search for lower electronic states, 2 runs (3 to 4 atoms): 12 to 19 s each on one H200.", "ωB97M-V single point in our DFT code, with a search for lower electronic states (129 atoms): 33 s on one H200."]}